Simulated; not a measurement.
{"formula": "SnGe3O8", "space_group": "Immm", "property": "point defect", "of": {"defect": "Ce on Sn's site"}, "method": {"name": "HSE06 supercell at one k-point, with the atoms relaxed from where r²SCAN left them after a search in PBEsol, and corrected for its size, with r²SCAN's changes of energy in a larger supercell of 252 atoms", "program": "VASP 6.6.1, with our DFT code for the band gap and the permittivities, and pydefect 0.10.1 for the correction", "known_error": "Levels of a 4f shell weren't checked against measurement, but in r²SCAN Eu's lay 1.1 and 2.9 eV nearer the valence band, in two crystals, than an empirical model of spectra puts them; those tests had no larger supercell and no relaxation in the hybrid."}, "notes": ["Charges from +2 to −2 were calculated, in a supercell of 96 atoms whose images lie 10.8 Å apart. There, at one mean-value k-point, away from Γ, VASP relaxed 18 defect structures with PBEsol, and then, with r²SCAN, the best at each charge that the defect held. A relaxation stops, often at its first step in the second functional, once it is predicted to gain under 4 meV more in the first or 8 meV in the second, and that gain is counted. One that runs out of steps may have up to 50 meV left. The size correction (after Kumagai and Oba) uses a static permittivity of 10.8 to 19.6 by axis.", "An electron that might trap itself beside it wasn't sought.", "The remaining notes are on the crystal's structure and ground state.", "The gap of an oxide of Zn, Cd, In or tetravalent Sn in r²SCAN is often half the real one."], "caution": "Some of these results are doubtful; see the notes after them.", "values": {"stable_charges": null, "transition_levels": null}, "structure": {"cell": {"a": 5.914, "b": 6.322, "c": 6.424}, "sites": [["Sn", "2a", 0, 0, 0], ["Ge", "2b", 0, 0.5, 0.5], ["Ge", "4f", 0.2527, 0.5, 0], ["O", "4i", 0, 0, 0.3144], ["O", "4j", 0.5, 0, 0.3107], ["O", "8n", 0.2667, 0.1998, 0]], "relaxed_in": "r²SCAN", "starting_structure": "an ordered model of a disordered alloy, made by putting other elements into a structure from the Materials Project or the Crystallography Open Database and relaxing it with the learned potential PET-OMat"}, "ground_state": {"method": "r²SCAN", "program": "our DFT code", "energy_above_hull_meV_per_atom": 42, "magnetic_order": "none"}, "notes_on_the_results": {"notes": ["VASP then relaxed the perfect cell and three of the defect's structures in HSE06, on the same lattice. The perfect cell's atoms hardly moved. The valence-band top is the perfect cell's highest level, moved by r²SCAN's step from its k-point to the true top. The gap of 3.30 eV is HSE06's by our DFT code on r²SCAN's structure, plus the 0.02 eV by which relaxing widened it at the cell's k-point. These values leave out spin–orbit coupling, which hardly changes the ground state's gap.", "With r²SCAN, VASP also relaxed the states that are stable or nearly so in a larger supercell, of 252 atoms whose images lie 14.1 Å apart, and corrected them likewise. That changed their energies by −0.10 eV at +1 and −0.12 eV at 0. HSE06 wasn't run in that cell, and its energies at those charges are given the same changes.", "Its levels in HSE06 aren't settled, since the study in r²SCAN, with self-interaction taken out, traps a hole on it, and the hybrid binds it less than that study does, and by under 0.6 eV if at all, starting from a structure from that study.", "Counting from the valence-band top, the study from r²SCAN's energies, in HSE06's gap of 3.28 eV on r²SCAN's structure, has (+1/0) at 0.33 eV. That study's energy at a charge of +1 isn't plain r²SCAN's, whose self-interaction tends to spread a carrier. The trapped hole's energy is taken from its orbital, as calculated in the same structure without that carrier. Not all of that study's levels are settled.", "These further numbers aren't settled. By HSE06's own states, at +2, +1 and 0, (+1/0) lies 0.01 eV above the valence-band top."]}, "run_times": {"this_property": ["Our DFT code, r²SCAN single point (12 atoms, 72 k-points): 5 s on 4 vCPUs (Intel Xeon 6975P-C).", "Our DFT code, HSE06 single point (12 atoms, 108 k-points): 17 s on 16 vCPUs (AMD EPYC).", "Our DFT code, r²SCAN single point with band energies (12 atoms, 192 k-points, bands at 4 k-points): 6 s on 4 vCPUs (AMD EPYC 9R45).", "Our DFT code, r²SCAN DFPT Γ-point phonons, permittivity and Born charges with their ground state (12 atoms, 5×5×5 k-mesh, further k-points of its own for the field's response): 95 s on 4 vCPUs (Intel Xeon 6975P-C).", "pydefect, finite-size charge corrections, 25 runs: 2 to 5 s each on 4 vCPUs, summing to 63 s.", "Its runs, timed or not, include those on the perfect crystal, and the semilocal search for the defect's structures."]}}